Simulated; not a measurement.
{"formula": "BiSb7Te12", "space_group": "C2/m", "property": "point defect", "of": {"defect": "Te on Bi's site"}, "method": {"name": "r²SCAN+rVV10 supercell at one k-point, searched from several starting structures in PBEsol, corrected for its size, and set against HSE06's band edges", "program": "VASP 6.6.1, with our DFT code for the band edges and the permittivity, and pydefect 0.10.1 for the correction", "known_error": "This sort of defect wasn't checked systematically, but donors' levels deeper than 0.1 eV were 0.4 eV from measured ones on average, and anion vacancies' 0.6 eV; formation energies were 0.5 eV off for Schottky and Frenkel pairs, nearly all in halides, and a like calculation of neutral oxygen vacancies was 0.8 eV off."}, "notes": ["Only the nearest neighbours are listed, so longer bonds may be left out.", "The remaining notes are on the crystal's structure and ground state.", "The ground state's band edges weren't searched for again with spin–orbit coupling, so its gap with that may be too wide. The ground state's two gaps alone don't show whether spin–orbit coupling has inverted the bands.", "Without spin–orbit coupling, the gap in r²SCAN+rVV10 of a compound of Pb, Bi or Po can be far wider than the real one, as it is in PbTe and Bi₂Te₃.", "With spin–orbit coupling a gap in r²SCAN+rVV10 is usually too narrow, unless the bands are inverted, so it needn't be nearer the real one than the gap without."], "values": {"host_band_gap_eV": 0.48, "stable_charges": [1, -1], "further_charges_may_be_stable": true, "transition_levels": [{"charges": "+1/-1", "above_valence_band_eV": 0.28, "below_conduction_band_eV": 0.2}], "formation_energy_with_fermi_level_at_valence_band_top_eV": {"+1": 0.33, "0": 0.62, "-1": 0.9}, "formation_energy_with_fermi_level_in_mid_gap_eV": 0.57, "growth_for_these_energies": {"favours_the_defect": "most", "chemical_potentials_from_elements_at_0_K_eV": {"Te": 0.0, "Bi": -0.77}, "in_equilibrium_with": ["elemental Te", "solid Sb₂Te₃ from the Materials Project"]}, "capture_of_a_carrier": {"charge_before": -1, "captures": "hole", "zero_phonon_line_eV": 0.27, "relaxation_energy_eV": 0.12, "mean_phonon_energy_meV": 12, "huang_rhys_factor": 9.7, "classical_barrier_to_nonradiative_capture_eV": 0.05, "emission_peak_if_radiative_eV": null, "emission_width_at_300_K_eV": null}}, "structure": {"cell": {"a": 14.898, "b": 17.192, "c": 11.474, "beta": 115.62}, "sites": [["Bi", "4i", 0.1035, 0, 0.8066], ["Sb", "4i", 0.3949, 0, 0.1879], ["Sb", "8j", 0.1004, 0.2498, 0.8055], ["Sb", "8j", 0.146, 0.375, 0.1919], ["Sb", "8j", 0.1477, 0.1257, 0.1908], ["Te", "2a", 0, 0, 0], ["Te", "2b", 0, 0.5, 0], ["Te", "4g", 0, 0.2499, 0], ["Te", "4i", 0.2198, 0, 0.6411], ["Te", "4i", 0.2852, 0, 0.3531], ["Te", "8j", 0.0341, 0.3754, 0.3547], ["Te", "8j", 0.0393, 0.1284, 0.3591], ["Te", "8j", 0.215, 0.2503, 0.6455], ["Te", "8j", 0.2491, 0.3741, -0.0004]], "relaxed_in": "r²SCAN+rVV10", "starting_structure": "an ordered model of a disordered alloy, made by putting other elements into a structure from the Materials Project or the Crystallography Open Database and relaxing it with the learned potential PET-OMat"}, "ground_state": {"method": "r²SCAN+rVV10", "program": "our DFT code", "energy_above_hull_meV_per_atom": 0, "magnetic_order": "none"}, "notes_on_the_results": {"notes": ["Charges from +1 to −1 were calculated, in a supercell of 80 atoms whose images lie 13.7 Å apart. There, at one mean-value k-point, away from Γ, VASP relaxed eleven defect structures with PBEsol, and then, with r²SCAN+rVV10, the best at each charge that the defect held. A relaxation stops, often at its first step in the second functional, once it is predicted to gain under 4 meV more in the first or 8 meV in the second, and that gain is counted. One that runs out of steps may have up to 50 meV left. The size correction (after Kumagai and Oba) uses a static permittivity of 24 to over 200 by axis, from our DFT code's perturbation theory with r²SCAN. That functional gives this crystal a direct gap of only 0.34 eV, so the permittivity is a rough one, from a coarse k-mesh that avoids the points of high symmetry.", "Aligned by the mean electrostatic potential, HSE06's valence-band top lies 0.12 eV below r²SCAN+rVV10's, and its conduction-band bottom 0.05 eV above r²SCAN+rVV10's, whose gap is 0.31 eV with the supercell's settings. These values leave out spin–orbit coupling, which narrows the ground state's gap by 0.14 eV. Unless it is said below, a deep level stays put while those edges move, so its depth changes by that edge's shift.", "The level (+1/−1) takes more than one electron at once, but there the charge 0 lies 0.01 eV higher, so near that a negative U isn't shown.", "At a charge of +1, it has 6 Te at 3.01 to 3.15 Å, where Bi had 6 Te at 3.07 to 3.20 Å. At a charge of −1, it has 5 Te at 2.89 to 3.32 Å, where Bi had 6 Te at 3.07 to 3.20 Å (of which 1 Te is now 3.55 Å away).", "At a charge of −1 the defect can capture a hole from the valence-band top, which frees 0.27 eV. The atoms then move, by 3.7 amu^½ Å in mass-weighted distance, and give 0.12 eV to phonons, so the emission peaks at 0.15 eV. Of that relaxation, 0.03 eV is the correction for the cell's size, mostly for the ions' polarisation beyond it. The motion and its forces are only those within the cell. By the forces that set off that motion, the phonons' mean energy is 12 meV, and so the Huang–Rhys factor is 9.7. That makes the band 0.09 eV wide at half its height in the cold, and 0.19 eV at 300 K. The two states' parabolas cross 0.05 eV up, which is the classical barrier to capture without light. Any error in HSE06's gap passes into these energies. This capture is at the level (0/−1), 0.27 eV above the valence-band top and 0.21 eV below the conduction-band bottom. That isn't among the levels above, since the state at a charge of 0 misses being stable by 0.01 eV where it comes nearest. In that state, with one unpaired electron and 54% of the atoms' spin on two Te, it has 6 Te at 2.95 to 3.33 Å, where Bi had 6 Te at 3.07 to 3.20 Å. Stiff modes rule the phonons' mean energy, so the Huang–Rhys factor is a lower bound. By these energies so much of what the capture frees goes to phonons that it would hardly give light, so its peak and width are only for information. In our tests in GaN, this method's emission peaks were 0.15 to 0.9 eV too low."]}, "run_times": {"this_property": ["Our DFT code, r²SCAN single point (40 atoms, 8 k-points): 31 s on 4 vCPUs (Intel Xeon).", "Our DFT code, r²SCAN single point (40 atoms, 36 k-points): 30 s on 16 vCPUs (AMD EPYC).", "Our DFT code, r²SCAN single point with band energies, 4 runs (40 atoms, 3×3×3 k-mesh): from 37 s (bands at 30 k-points) to 77 s (bands at 59 k-points) on 16 vCPUs (AMD EPYC), summing to 3.2 min.", "Our DFT code, r²SCAN single point with band energies (40 atoms, 18 k-points, bands at 4 k-points): 75 s on 4 vCPUs (Intel Xeon 6975P-C).", "Our DFT code, HSE06 single point with band energies (40 atoms, 4 k-points, bands at 5 k-points): 10 min on 32 vCPUs (AMD EPYC).", "Our DFT code, r²SCAN DFPT permittivity and Born charges with their ground state (40 atoms, 9 k-points): 3.4 min on one H100 GPU.", "Our DFT code, r²SCAN DFPT Γ-point phonons with their ground state (40 atoms, 9 k-points): 11 s on one H100 GPU.", "pydefect, finite-size charge corrections, 11 runs: 2 to 4 s each on 4 vCPUs (AMD EPYC), summing to 37 s.", "Its runs, timed or not, include those on the perfect crystal, and any on an element, but not those behind its hull of competing phases."]}}